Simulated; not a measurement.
{"formula": "C24H16O4", "space_group": "C2", "property": "effective masses", "method": {"name": "r²SCAN+rVV10 without spin–orbit coupling or phonons, as the bare bands' conductivity masses, averaged over each edge's carriers at 300 K", "program": "The DFT code and BoltzTraP2 26.3.1"}, "notes": ["A carrier's mass is the harmonic mean over directions.", "The distance to the next band is the least at one k-point, among the states within 0.1 eV of the edge.", "A density-of-states mass gives the effective density of states at 300 K, and can lie under the conductivity mass where a band isn't parabolic.", "Values are capped at 50 mₑ. A heavier mass is only rough, and the interpolation's noise can make it far too light.", "Coordinates of k are in the reciprocal axes of the conventional cell.", "The remaining notes are on the crystal's structure and ground state.", "In a crystal of molecules, the gap in r²SCAN+rVV10 was typically 35 to 45% narrower than by G₀W₀ in our tests."], "values": {"electron_mass_mₑ": 5.8, "electron_masses_by_direction_mₑ": {"along b": 4.5, "at 2° from [10−1]": 5.5, "at 23° from the normal to the bc plane": 9.3}, "electron_density_of_states_mass_mₑ": 4.4, "effective_density_of_conduction_states_at_300_K_per_cm3": 2.3e+20, "conduction_bottom_at": "zone-boundary point k = (1, 0, 0)", "distance_to_the_next_conduction_band_eV": 0.03, "hole_mass_mₑ": 46, "hole_masses_by_direction_mₑ": {"at 6° from a": 23, "at 6° from the normal to the ab plane": "over 50", "along b": "over 50"}, "hole_density_of_states_mass_mₑ": 17, "effective_density_of_valence_states_at_300_K_per_cm3": 1.7e+21, "valence_top_at": "zone-boundary point k = (1, 0, −0.5)", "distance_to_the_next_valence_band_eV": 0.09}, "structure": {"cell": {"a": 7.924, "b": 6.727, "c": 15.09, "beta": 100.54}, "sites": [["C", "4c", 0.031, 0, 0.2967], ["C", "4c", 0.0354, 0.5285, 0.7567], ["C", "4c", 0.0579, 0.9187, 0.383], ["C", "4c", 0.0671, 0.6649, 0.9151], ["C", "4c", 0.1204, 0.6504, 0.0836], ["C", "4c", 0.1347, 0.6085, 0.8422], ["C", "4c", 0.1343, 0.4014, 0.612], ["C", "4c", 0.1614, 0.4828, 0.6977], ["C", "4c", 0.1712, 0.7445, 0.9999], ["C", "4c", 0.1738, 0.0305, 0.2575], ["C", "4c", 0.1816, 0.1085, 0.1664], ["C", "4c", 0.2229, 0.8688, 0.4279], ["H", "4c", 0.0058, 0.3627, 0.5784], ["H", "4c", 0.0517, 0.8924, 0.5849], ["H", "4c", 0.0973, 0.036, 0.7382], ["H", "4c", 0.1562, 0.493, 0.0886], ["H", "4c", 0.1408, 0.904, 0.0005], ["H", "4c", 0.1953, 0.7158, 0.1446], ["H", "4c", 0.1917, 0.23, -0.002], ["H", "4c", 0.2391, 0.8018, 0.4944], ["O", "4c", 0.0556, 0.1556, 0.1107], ["O", "4c", 0.1193, 0.5012, 0.2637]], "relaxed_in": "r²SCAN+rVV10", "starting_structure": "a measured one from the Crystallography Open Database"}, "ground_state": {"method": "r²SCAN+rVV10", "program": "dft", "energy_above_hull_meV_per_atom": 221, "magnetic_order": "none"}, "notes_on_the_results": {"notes": ["Holes, whose edge lies at the zone-boundary point k = (1, 0, −0.5): 22.9 mₑ at 6° from a, 76 at 6° from the normal to the ab plane and 120 along b, with a harmonic mean of 46.1. Their density-of-states mass, with all bands and valleys, is 16.6 mₑ. At the edge's own wavevector, the next band lies 0.11 eV lower. Among the states within 0.1 eV of the edge, that vertical distance falls to about 0.09 eV.", "The remaining notes are on the crystal's structure and ground state.", "Its volume ends 7% smaller than in the measured structure from which it began. The calculation leaves out thermal and zero-point expansion."], "on_the_method": {"known_error": "We have no test on crystals of molecules or on bands as narrow as its electrons' and holes', whose masses depend strongly on the functional, and whose real carriers often hop as small polarons."}}, "run_times": {"this_property": ["r²SCAN+rVV10 single point with band energies, 5 runs (44 atoms, 24 k-points): from 10 s (bands at 1 k-point) to 2.8 min (bands at 320 k-points) on 16 vCPUs, summing to 6.3 min.", "BoltzTraP2, band interpolation and Boltzmann transport (44 atoms, 6 bands, 262 irreducible k-points): 3 s on 4 vCPUs (Intel Xeon).", "Together these used 1.7 vCPU-hours."]}}